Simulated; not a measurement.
{"material": "amorphous HfO₂", "defect": "interstitial Na", "method": "These results are calculated by density functional theory, in the hybrid HSE06 unless a key names another functional. The film is modelled by 6 periodic cells, with no surface, which were chosen from 12 for a low energy and a wide gap. First the learned potential PET-MAD-S 1.6 quenched them from the melt at about 70 K/ps, with springs to keep hot anions from pairing. r²SCAN then aged each by keeping whichever of over 100 local disturbances lowered it, and r²SCAN+rVV10 relaxed it to zero stress. Plain r²SCAN then relaxed its atoms once more. Each site is a random hollow of a cell. The film only relaxes about the defect, and isn't melted or annealed with it, so an impurity that was there during growth may be bonded otherwise. The search can move the defect by a bond or more, and to another place at each charge. Our plane-wave PAW DFT code relaxed each charge at fixed volume and spin, first in r²SCAN (500 eV) from distorted starts and from the neighbouring charges' structures, and then in HSE06 (450 eV) from the best of those, at Γ. Spin–orbit coupling and zero-point motion are left out. Charged cells have Kumagai and Oba's correction, and vertical levels that of Gake et al., both in our own code, with the film's dielectric constants from perturbation theory in r²SCAN, at Γ in one to three of its cells.", "known_error": "In our tests, mostly on vacancies, H and main-group guests in oxides and nitrides, a site's thermodynamic level in HSE06 moved by 0.05 eV in VASP at the same structures (root mean square), by 0.2 in a cell four times as large, and by 0.2 with 60% more starts, which moved a mean of six sites by 0.1. Most hardly moved, and a few by 1 eV or more. Those starts moved HSE06's vertical levels by 0.4 eV, and formation energies in both HSE06 and r²SCAN by 0.2, apart from two sites in Si₃N₄. Where we compared them, HSE06's gaps of such cells lay from about 1.5 eV under measured ones (SiO₂ and AlN) to about 1 over (Nb₂O₅), so whether a level near an edge is in a real film's gap isn't settled.", "check_against_measurements": "In HSE06, eleven vertical levels in amorphous oxides were 0.9 eV from measured absorption, photoemission and detrapping energies (root mean square), which misses our bar of 0.6, though an absorption also has the attraction that these leave out. The error in a change was 1.2 eV, against 2.1 for predicting none. HSE06's thermodynamic levels in two silicate glasses failed against redox potentials in melts: under 80% of pairs were in order, and changes were worse than predicting none. A melt compensates each charge and these cells don't, and the errors follow the defect's charge, by about 1 eV for each unit.", "definitions": "A level is the Fermi level at which two relaxed charges are equal in energy, whatever barrier lies between them. A vertical level keeps the atoms of its first charge, and has no attraction between electron and hole. Each method's edges are its own highest filled and lowest empty levels of the same cell with nothing added. They can be tail states, and they and the film's own traps can lie on the miscoordinated atoms that a fast quench leaves. U is the level at which a charge gains an electron less that at which it loses one. It is given only at sites where every carrier is on or beside the defect, and the spin on the Na changes in both steps with no bond between anions made or broken, so its mean needn't be the difference of the mean levels. A carrier counts as spread if under about half of it lies in a sphere of 15 atoms' volume. So small a cell can't hold a shallow, hydrogen-like state. A state with no unpaired electron is spin-restricted. Each method has its own state of each charge, which is the lowest that it found, except that one with a spread carrier has to be 0.7 eV lower to count, and one with a carrier trapped elsewhere 0.5 eV. Charges that weren't tried can be lower, as the film itself can trap further carriers. A bond is any contact within 0.45 Å of the covalent radii's sum that no third atom bridges at over 80°. Formation energies have the Fermi level at the method's own valence edge, and exchange atoms with bcc Na. They leave out what the glass itself gained, where undoing the defect shows a gain. If the Na held all the change, its formal valence would be the charge. An atom's spin or share is that in its Voronoi cell.", "charges_tried": ["+1", "0"], "site": "3 of 6", "place_angstrom": [2.48, 3.46, 3.75], "the_host_cells_atoms_by_number_of_bonds_in_r2scan": {"Hf": {"5": 1, "6": 13, "7": 21, "8": 1}, "O": {"2": 1, "3": 49, "4": 21, "5": 1}}, "structure_before_relaxing_made_from_the_r2scan_host": {"lattice_angstrom": [[10.938, -0.028, -0.03], [-0.025, 11.198, -0.152], [-0.032, -0.155, 10.97]], "positions_angstrom": {"Hf1": [6.68, 6.66, 3.52], "Hf2": [5.98, 1.16, 1.39], "Hf3": [10.53, 9.28, 6.73], "Hf4": [8.79, 0.35, 9.76], "Hf5": [5.12, 8.15, 1.07], "Hf6": [5.06, 5.29, 9.14], "Hf7": [2.03, 9.23, 1.51], "Hf8": [10.78, 1.2, 7.3], "Hf9": [0.88, 11.02, 4.26], "Hf10": [2.1, 4.07, 8.31], "Hf11": [7.64, 8.37, 9.2], "Hf12": [6.44, 10.15, 6.79], "Hf13": [2.28, 2.23, 1.56], "Hf14": [10.41, 8.07, 0.11], "Hf15": [1.04, 5.84, 5.53], "Hf16": [5.57, 2.1, 8.78], "Hf17": [10.15, 6.3, 8.27], "Hf18": [4.31, 5.18, 5.21], "Hf19": [4.87, 4.41, 1.29], "Hf20": [6.79, 6.37, 6.71], "Hf21": [10.22, 4.42, 2.96], "Hf22": [9.7, 7.99, 3.35], "Hf23": [2.2, 5.89, 10.92], "Hf24": [1.15, -0.02, 10.28], "Hf25": [4.48, 10.11, 9.85], "Hf26": [7.17, 3.62, 3.73], "Hf27": [3.73, 8.35, 4.34], "Hf28": [1.99, 2.65, 5.27], "Hf29": [8.8, 1.16, 4.87], "Hf30": [8.14, 5.59, 0.51], "Hf31": [3.17, 10.43, 6.83], "Hf32": [6.45, 10.24, 3.34], "Hf33": [9.12, 10.87, 1.59], "Hf34": [5.0, 1.33, 5.14], "Hf35": [8.44, 3.49, 8.12], "Hf36": [10.64, 3.07, 10.77], "O37": [4.13, 3.11, 4.81], "O38": [10.12, 0.3, 3.44], "O39": [2.72, 10.81, 8.86], "O40": [5.93, 8.7, 10.24], "O41": [3.45, 8.84, 10.97], "O42": [2.77, 8.72, 6.07], "O43": [6.44, 3.84, 8.11], "O44": [6.55, 6.6, 8.76], "O45": [6.88, 2.2, 5.1], "O46": [9.47, 10.98, 6.2], "O47": [2.85, 4.48, 1.15], "O48": [9.28, 4.02, 1.08], "O49": [10.67, 6.25, 3.95], "O50": [9.57, 6.83, 1.56], "O51": [7.49, 10.39, 8.51], "O52": [5.23, 0.78, 10.31], "O53": [7.72, 0.53, 11.42], "O54": [2.3, 9.81, 3.5], "O55": [0.19, 7.32, 6.65], "O56": [2.79, 6.46, 4.64], "O57": [10.61, 10.83, 8.56], "O58": [3.47, 7.97, 2.3], "O59": [5.57, 10.28, 1.34], "O60": [8.95, 9.64, -0.3], "O61": [5.37, 0.91, 7.2], "O62": [8.14, 7.46, 4.57], "O63": [7.1, 8.33, 7.02], "O64": [10.7, 9.17, 4.68], "O65": [1.09, 4.36, 10.06], "O66": [9.1, 3.02, 3.86], "O67": [0.47, 6.8, 9.77], "O68": [8.19, 9.33, 2.62], "O69": [4.89, 10.07, 5.2], "O70": [5.29, 7.09, 5.11], "O71": [1.27, 7.32, 1.15], "O72": [0.41, 4.92, 7.39], "O73": [1.51, 1.97, 10.61], "O74": [8.54, 5.43, 7.22], "O75": [4.37, 6.29, 0.14], "O76": [7.69, 0.67, 2.88], "O77": [10.01, 2.09, 9.04], "O78": [4.01, 3.38, 8.98], "O79": [9.32, 4.5, 9.63], "O80": [0.77, 4.07, 4.46], "O81": [5.13, 5.16, 3.13], "O82": [9.46, 8.28, 8.15], "O83": [4.26, 2.41, 1.27], "O84": [7.54, 1.86, 9.11], "O85": [6.68, 6.8, 1.4], "O86": [0.9, 9.48, -0.3], "O87": [7.26, 10.9, 5.1], "O88": [6.61, 5.03, 5.09], "O89": [9.15, 2.34, 6.62], "O90": [2.61, 4.49, 6.27], "O91": [5.66, 8.41, 3.12], "O92": [1.95, 1.58, 3.46], "O93": [3.05, 0.81, 5.67], "O94": [2.23, 11.33, 0.97], "O95": [5.2, 0.71, 3.31], "O96": [0.23, 1.56, 5.35], "O97": [3.02, 5.78, 8.99], "O98": [1.09, 10.68, 6.47], "O99": [4.92, 5.58, 7.08], "O100": [10.31, 0.84, 0.31], "O101": [0.56, 3.38, 1.78], "O102": [10.72, 9.29, 1.93], "O103": [6.3, 4.62, -0.23], "O104": [8.11, 5.24, 2.87], "O105": [4.79, 9.66, 7.92], "O106": [6.48, 3.09, 1.97], "O107": [8.74, 6.89, 10.13], "O108": [1.59, 2.31, 7.4], "Na109": [2.48, 3.46, 3.75]}}, "gap_in_hse06_ev": 5.76, "gap_in_r2scan_ev": 4.62, "levels": [{"charges": "+1/0", "above_valence_edge_in_hse06_ev": 5.03, "below_conduction_edge_in_hse06_ev": 0.73, "above_valence_edge_in_r2scan_ev": 4.16, "notes_on_hse06": ["Here a carrier lies mainly on the film's atoms beyond the defect's first neighbours at charge 0, in a trap that the film has anyway or that the defect made."]}], "states_in_hse06": [{"charge": "+1", "unpaired_electrons": 0, "lowest_of_the_charges_tried_at_fermi_levels": "below 5.03 eV", "formation_energy_in_r2scan_ev": -3.96, "correction_included_in_hse06_ev": 0.21, "bonds_of_the_added_Na": "O at 2.17, O at 2.23, O at 2.23, O at 2.40, O at 2.58 Å", "unpaired_electrons_tried_in_either_method": [0], "starts": {"HSE06": 1, "r²SCAN": 7}, "largest_force_ev_per_angstrom": 0.029, "relaxed_positions_of_atoms_that_moved_over_0.15_angstrom": {"Hf23": [2.22, 5.97, 10.73], "Na109": [2.09, 5.99, 2.71]}}, {"charge": "0", "unpaired_electrons": 1, "carriers": "some trapped elsewhere in the film", "lowest_of_the_charges_tried_at_fermi_levels": "above 5.03 eV", "formation_energy_in_r2scan_ev": 0.21, "bonds_of_the_added_Na": "O at 2.18, O at 2.24, O at 2.28, O at 2.46, O at 2.58 Å", "atoms_with_most_spin": [{"atom": "Hf28", "spin": 0.25, "from_the_added_atom_angstrom": 4.0, "bonds": "O at 2.06, O at 2.09, O at 2.12, O at 2.20, O at 2.20, O at 2.28, O at 2.34 Å"}, {"atom": "Hf13", "spin": 0.11, "from_the_added_atom_angstrom": 3.8, "bonds": "O at 2.00, O at 2.02, O at 2.06, O at 2.11, O at 2.21, O at 2.43 Å"}], "other_minima": [{"uncorrected_energy_over_this_in_hse06_ev": 0.29, "unpaired_electrons": 1}], "unpaired_electrons_tried_in_either_method": [1], "starts": {"HSE06": 3, "r²SCAN": 14}, "largest_force_ev_per_angstrom": 0.017, "relaxed_positions_of_atoms_that_moved_over_0.15_angstrom": {"Hf23": [2.22, 5.98, 10.71], "O37": [4.28, 3.07, 4.98], "O47": [2.86, 4.59, 1.04], "O49": [10.79, 6.28, 3.84], "O80": [0.6, 4.08, 4.56], "Na109": [2.1, 5.9, 2.69]}}]}